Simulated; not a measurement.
{"reaction": "SnH3(NMe2) → SnH4 + MeN=CH2", "what": "β-Hydride elimination from NMe2 in (dimethylamido)trihydridotin, in the gas", "ligands": {"NMe2": "dimethylamido"}, "about": "Each species is calculated as one uncharged molecule in vacuum, in its lowest form found, whatever its form in a real solid, liquid or vapour. Molecules are chosen to fill series, and some have never been made.", "series": ["β-Hydride elimination from NMe2 in MH3(NMe2), in the gas", "β-Hydride elimination from X in SnH3X, in the gas", "β-Hydride elimination from NMe2 in Sn(NMe2)Z3, in the gas"], "method": {"program": "The DFT code, in Gaussian basis sets, with all electrons and scalar relativity (X2C).", "structures": "Shapes, conformers and spins were searched with the learned potential OrbMol-v2. The lowest few of each spin were then relaxed in PBE0-D3(BJ), which also gave the harmonic vibrations. That used x2c-TZVPPall on C and H, and the energies' basis on other atoms.", "energies": "Single points on those structures, each with a search for lower electronic states, in x2c-TZVPPall (quadruple zeta from K on) with added diffuse functions, and with no counterpoise correction. Open shells are unrestricted, and so is a singlet where that lowers it. Each species has the spin that is lowest in ωB97M-V, which is the main method. ωB97M(2) is a double hybrid.", "CCSD(T)": "On restricted Hartree–Fock orbitals, in x2c-TZVPPall, plus MP2's change on going to x2c-QZVPPall with added diffuse functions. Hf to Hg instead have cc-pwCVTZ-PP and cc-pwCVQZ-PP, with core potentials. The valence is correlated, with any shells just under it, and the rest is frozen. It isn't extrapolated to a complete basis.", "thermal_terms": "An ideal gas at 1 bar, of rigid rotors with PBE0-D3(BJ)'s unscaled harmonic vibrations. The entropy of modes under about 100 cm⁻¹ is damped by Grimme's formula. Only one conformer counts, so entropies and free energies of floppy molecules are rough. All the methods share these terms, and the spin–orbit shift.", "charges_and_bond_orders": "Intrinsic charges and spin populations come from the DFT code's own form of intrinsic atomic orbitals, and bond orders are Wiberg–Mayer indices in similar orbitals.", "spin_orbit_coupling": "Its shift is that of self-consistent two-component PBE0, in a triple-zeta basis with spin–orbit core potentials on heavy atoms. A light degenerate radical has its first-order lowering instead, and a free F, Cl or Br atom has its hydride's shift plus that lowering (an atom's from the DFT code's built-in PBE atom)."}, "check_against_measurements": "This kind of step is unchecked, as the check had no such case. On 16 measured enthalpies of reductive elimination (of H2, CH4, SiH4 or a halogen, mostly from groups 13 and 14), ωB97M-V is off by a mean of 11 kJ/mol (3.7%), and passes the marks that were set beforehand.", "check_of_the_search": "Of 139 random reactions that were searched again, with 2.5 times the effort and other random starts, 0 of 263 species and 2 of 32 saddles came out over 4 kJ/mol lower. The largest fall in a barrier was 41 kJ/mol (13%). The reaction enthalpies moved by a mean of 0.1 kJ/mol (0.04%). That leaves out 1 whose repeat hadn't ended.", "products_less_reactants": {"enthalpy_at_298_K_kJ_per_mol": {"ωB97M-V": 77.0, "PBE0-D3(BJ)": 86.1, "r²SCAN-D4": 80.0, "ωB97M(2)": 79.6, "CCSD(T)": 76.9}, "agreement": "The 5 values agree on its sign. They span 9 kJ/mol, or 12% of ωB97M-V's.", "its_parts_kJ_per_mol": {"ωB97M-V electronic energy": 93.8, "spin–orbit shift": -0.1, "PBE0-D3(BJ) zero-point energy": -19.1, "heating to 298 K": 2.4}, "PBE0-D3(BJ)_entropy_at_298_K_J_per_mol_K": 139, "ωB97M-V_Gibbs_energy_at_1_bar_kJ_per_mol": {"298 K": 36, "500 K": 7, "700 K": -20}, "D3(BJ)_dispersion's_part_of_PBE0's_value_kJ_per_mol": 9.9}, "barrier": {"path": "One step, in the reactant's spin, in which a hydrogen moves from the ligand's β carbon to the centre, through a four-membered ring. No other mechanism was searched, and one may be faster.", "search": "It's the lowest found in 16 tries with the learned potential OrbMol-v2, refined in PBE0-D3(BJ). It was followed downhill to both sides in PBE0-D3(BJ) too.", "check_against_measurements": "This reaction counts as unchecked, as the check had too few cases like it. A check on 9 measured activation energies (of β-hydride elimination from alkyls of B, Al and Ga, and of the decay of SiH4, Si2H6 and GeH4) missed its marks, as only 5 gave a saddle in PBE0. With ωB97M-V added for such saddles, 9 of the same cases give one, and ωB97M-V is off by a mean of 10 kJ/mol (6.3%), and most on Si2H6, whose saddle lies under its products. Its changes between like molecules are 83% off, and too few are clear for a verdict.", "from_the_separate_reactants_to_the_saddle_without_tunnelling": {"enthalpy_at_298_K_kJ_per_mol": {"ωB97M-V": 262.8, "PBE0-D3(BJ)": 253.8, "r²SCAN-D4": 243.7, "ωB97M(2)": 268.4, "CCSD(T)": 266.3}, "agreement": "The 5 values agree on its sign. They span 25 kJ/mol, or 9% of ωB97M-V's.", "its_parts_kJ_per_mol": {"ωB97M-V electronic energy": 280.2, "spin–orbit shift": 0.0, "PBE0-D3(BJ) zero-point energy": -16.2, "heating to 298 K": -1.3}, "PBE0-D3(BJ)_entropy_at_298_K_J_per_mol_K": -4, "ωB97M-V_Gibbs_energy_at_1_bar_kJ_per_mol": {"298 K": 264, "500 K": 264, "700 K": 265}, "D3(BJ)_dispersion's_part_of_PBE0's_value_kJ_per_mol": -0.6}, "saddle_in_PBE0-D3(BJ)": {"imaginary_wavenumber_cm⁻¹": 1010, "breaking": [{"bond": "C–H", "length_Å": 1.459, "order": 0.42}, {"bond": "Sn–N", "length_Å": 2.397, "order": 0.27}], "forming": [{"bond": "Sn–H", "length_Å": 1.941, "order": 0.36}], "moving_hydrogen's_intrinsic_charge_e": -0.1, "centre's_intrinsic_charge_e": 0.87, "atoms_Å": "Sn 0.000 0.000 0.000; H 0.184 0.816 -1.485; H -1.620 0.389 0.542; H 1.011 0.148 1.362; C 2.419 -2.114 0.313; N 1.650 -1.560 -0.768; C 0.529 -2.246 -1.030; H 1.909 -2.029 1.293; H 2.637 -3.180 0.161; H 3.370 -1.587 0.404; H 0.020 -2.017 -1.966; H 0.427 -3.306 -0.751; H -0.570 -1.848 -0.156"}}, "rates": {"method": "Transition-state theory for this one path, with no tunnelling or recrossing. It's capped where the step or its reverse would outrun the collisions of hard spheres 5 Å across. It's the forward rate alone, in the high-pressure limit, so a small molecule at a reactor's pressure can be far slower, and a surface far faster. The rates aren't checked against measurements, and an error of 10 kJ/mol changes one 8-fold at 300 °C. The methods share their entropies, whose error can be tenfold too, and isn't in the spread.", "200 °C": {"log10_of_the_rate_per_s": {"ωB97M-V": -16.2, "PBE0-D3(BJ)": -15.2, "r²SCAN-D4": -14.1, "ωB97M(2)": -16.8, "CCSD(T)": -16.6}, "spread_across_methods_in_powers_of_ten": 2.7, "in_ωB97M-V": {"set_by": "the saddle", "ΔH_kJ_per_mol": 262, "log10_of_the_prefactor_of_exp(−ΔH/RT)_per_s": 12.8}}, "300 °C": {"log10_of_the_rate_per_s": {"ωB97M-V": -11.0, "PBE0-D3(BJ)": -10.2, "r²SCAN-D4": -9.3, "ωB97M(2)": -11.5, "CCSD(T)": -11.3}, "spread_across_methods_in_powers_of_ten": 2.3, "in_ωB97M-V": {"set_by": "the saddle", "ΔH_kJ_per_mol": 262, "log10_of_the_prefactor_of_exp(−ΔH/RT)_per_s": 12.9}}, "400 °C": {"log10_of_the_rate_per_s": {"ωB97M-V": -7.4, "PBE0-D3(BJ)": -6.7, "r²SCAN-D4": -5.9, "ωB97M(2)": -7.8, "CCSD(T)": -7.7}, "spread_across_methods_in_powers_of_ten": 1.9, "in_ωB97M-V": {"set_by": "the saddle", "ΔH_kJ_per_mol": 262, "log10_of_the_prefactor_of_exp(−ΔH/RT)_per_s": 12.9}}}, "species": [{"species": "SnH3(NMe2)", "name": "(dimethylamido)trihydridotin", "formula": "C2H9NSn", "spin": "singlet", "starts_relaxed": {"by the learned potential": 16, "by DFT, until clearly higher": 1}, "in_PBE0-D3(BJ)": {"bonds_to_the_centre": [{"ligand": "H", "count": 2, "distances_Å": {"Sn–H": 1.707}, "bond_order": 0.94, "relaxed_force_constant_N_per_m": 221, "ligand's_intrinsic_charge_e": -0.14}, {"ligand": "H", "count": 1, "distances_Å": {"Sn–H": 1.721}, "bond_order": 0.9, "relaxed_force_constant_N_per_m": 207, "ligand's_intrinsic_charge_e": -0.17}, {"ligand": "NMe2", "count": 1, "distances_Å": {"Sn–N": 2.032}, "bond_order": 0.82, "relaxed_force_constant_N_per_m": 263, "ligand's_intrinsic_charge_e": -0.37}], "angles_degrees": {"H–Sn–H": [110, 113], "H–Sn–N": [106, 111]}, "centre's_charge_e": {"intrinsic": 0.82, "Bader": 1.59}, "dipole_moment_D": 0.37, "highest_filled_level_eV": -6.09, "orbital_gap_eV": 5.76, "zero_point_energy_kJ_per_mol": 266.3, "entropy_at_298_K_J_per_mol_K": 350, "strongest_harmonic_infrared_bands_[cm⁻¹,km/mol]": [[682, 188], [707, 140], [1886, 182], [1950, 265], [2942, 210]], "atoms_Å": "Sn 0.000 0.000 0.000; H -0.862 0.688 -1.303; H -1.073 -0.373 1.293; H 1.272 0.993 0.555; C 1.832 -2.340 0.123; N 0.882 -1.676 -0.737; C 0.020 -2.615 -1.414; H 1.364 -2.940 0.922; H 2.456 -3.024 -0.466; H 2.500 -1.616 0.595; H 0.620 -3.299 -2.028; H -0.580 -3.239 -0.730; H -0.668 -2.095 -2.085"}}, {"species": "SnH4", "name": "tin tetrahydride", "formula": "H4Sn", "spin": "singlet", "starts_relaxed": {"by the learned potential": 16, "by DFT, until clearly higher": 3}, "in_PBE0-D3(BJ)": {"bonds_to_the_centre": [{"ligand": "H", "count": 4, "distances_Å": {"Sn–H": 1.706}, "bond_order": 0.96, "relaxed_force_constant_N_per_m": 222, "ligand's_intrinsic_charge_e": -0.14}], "angles_degrees": {"H–Sn–H": [109, 110]}, "centre's_charge_e": {"intrinsic": 0.55, "Bader": 1.38}, "dipole_moment_D": 0.0, "highest_filled_level_eV": -9.16, "orbital_gap_eV": 8.84, "zero_point_energy_kJ_per_mol": 68.0, "entropy_at_298_K_J_per_mol_K": 229, "strongest_harmonic_infrared_bands_[cm⁻¹,km/mol]": [[682, 427], [1955, 525]], "atoms_Å": "Sn 0.000 0.000 0.000; H 1.240 -0.938 -0.701; H 0.524 1.616 0.150; H -0.377 -0.620 1.543; H -1.387 -0.060 -0.990"}}, {"species": "MeN=CH2", "name": "N-methylmethanimine", "formula": "C2H5N", "smiles": "C=NC", "spin": "singlet"}], "run_times": ["search over shapes, conformers and spins, with the learned potential OrbMol-v2, 3 runs (5 to 13 atoms): 14 to 38 s each on 4 vCPUs (AMD EPYC).", "PBE0-D3(BJ) relaxations and vibrations, in the DFT code, 3 runs (5 to 13 atoms): 34 to 65 s each on 4 vCPUs (AMD EPYC).", "single points in four functionals, with PBE0's charges and bond orders, in the DFT code, 4 runs (5 to 13 atoms): 23 to 88 s each on 4 vCPUs (AMD EPYC).", "PBE0 single points without and with spin–orbit coupling, in the DFT code, 4 runs (5 to 13 atoms): 4 to 9 s each on 4 vCPUs (AMD EPYC).", "CCSD(T) in a triple-zeta basis, and MP2 in a quadruple-zeta one, in the DFT code, 2 runs (13 atoms): 46 to 49 s each on 16 vCPUs (AMD EPYC).", "CCSD(T) in a triple-zeta basis, and MP2 in a quadruple-zeta one, in the DFT code (5 atoms): 11 s on 4 vCPUs (AMD EPYC).", "CCSD(T) in a triple-zeta basis, and MP2 in a quadruple-zeta one, in the DFT code (8 atoms): 6 s on 8 vCPUs (AMD EPYC).", "search for the saddle point, with the learned potential OrbMol-v2 (13 atoms): 215 s on 4 vCPUs (AMD EPYC).", "PBE0-D3(BJ) saddle search and vibrations, in the DFT code (13 atoms): 267 s on 4 vCPUs (AMD EPYC)."]}